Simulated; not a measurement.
{"formula": "ScZrTi", "space_group": "P-6m2", "property": "magnetic ground state among collinear orders", "method": {"name": "r²SCAN", "program": "dft", "known_error": "On metals with no moment on V to Ni or in an f shell in our tests, it told rightly whether a magnet has a net moment or is an antiferromagnet in 4 of 7, gave moments to 7 of 18 that have no magnetic order, and made weak magnets' moments several times too large. Its competing phases and elements may have used any of our builds. Put on one zero, their energies agreed within 0.13 meV per atom in nine of ten, but about one magnetic run in fifty ended in another state."}, "notes": ["The moments are spins alone, and a site's is that within a sphere whose radius is about 0.4 of its atom's shortest bond.", "r²SCAN can give a metal moments that are too large, or that the real one lacks, and can choose the wrong order."], "caution": "Some of these results are doubtful; see the notes after them.", "structure": {"cell": {"a": 4.886, "c": 3.106}, "sites": [["Sc", "1a", 0, 0, 0], ["Zr", "1d", "1/3", "2/3", 0.5], ["Ti", "1e", "2/3", "1/3", 0]], "relaxed_in": "r²SCAN", "starting_structure": "a calculated one from the Alexandria database"}, "values": {"magnetic_order": "ferromagnetic", "kind_of_order_is_decided_in_this_method": true, "net_moment_μB_per_formula_unit": 0.49, "magnetisation_T": 0.088, "site_moments_μB": {"Sc": -0.05, "Zr": -0.13, "Ti": 0.59}, "spin_polarisation_at_fermi_level_percent": -39, "list_of_orders": [{"order": "parallel spins", "energy_meV_per_magnetic_atom": 0}, {"order": "spins opposed in half of the Ti–Ti pairs at 3.11 Å and none at 4.89 Å", "energy_meV_per_magnetic_atom": 9.4}, {"order": "spins opposed in none of the Ti–Ti pairs at 3.11 Å and 2/3 at 4.89 Å", "energy_meV_per_magnetic_atom": 11.2}, {"order": "no moments", "energy_meV_per_magnetic_atom": 18.1}]}, "ground_state": {"method": "r²SCAN", "program": "dft", "energy_above_hull_meV_per_atom": 83}, "notes_on_the_results": {"notes": ["By their coarse meshes of k-points, the list's energies can be several meV off.", "The polarisation is averaged over about 0.1 eV, and is negative since it favours the minority spin.", "This is the lowest state found from seven collinear starts. The list's distances and energies, per Ti, are from rougher runs with fewer k-points, on the structure relaxed from parallel spins. With the two compared states relaxed and with the full k-points, the best other state of short period (spins opposed in none of the pairs at 3.11 Å and 2/3 at 4.89 Å) lies 7.9 meV per Ti higher. An order that turns over less often, as with two layers up and two down, or unevenly, as with one spin in four, lies closer to parallel spins, at +5.3 meV per Ti with the full k-points, but isn't counted as the best other state. The list leaves out further states, from +22 up."]}}